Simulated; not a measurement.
{"formula": "Au2(Se2O5)(SeO3)2", "space_group": "C2/c", "property": "point defect", "of": {"defect": "C on O's site", "site": ["O", "8f", 0.0966, 0.0102, 0.499]}, "method": {"name": "r²SCAN supercell at one k-point, searched from several starting structures in PBEsol, corrected for its size, and set against HSE06's band edges", "program": "VASP 6.6.1, with our DFT code for the band edges and the permittivity, and pydefect 0.10.1 for the correction", "known_error": "Twenty-four acceptors' levels were 0.26 eV from measured ones on average, and mostly too deep; formation energies were 0.5 eV off for Schottky and Frenkel pairs, nearly all in halides, and a like calculation of neutral oxygen vacancies was 0.8 eV off."}, "notes": ["Only the nearest neighbours are listed, so longer bonds may be left out.", "The remaining notes are on the crystal's structure and ground state.", "In our tests on compounds of Rh, Ir, Pd, Pt or Au with oxygen or a halogen, the gap in r²SCAN was typically 30 to 50% narrower than HSE06's, which may itself be too wide."], "caution": "Some of these results are doubtful; see the notes after them.", "values": {"stable_charges": null, "transition_levels": null, "formation_energy_with_fermi_level_at_valence_band_top_eV": null, "formation_energy_with_fermi_level_in_mid_gap_eV": null}, "structure": {"cell": {"a": 20.503, "b": 4.189, "c": 13.412, "beta": 115.25}, "sites": [["Au", "4a", 0, 0, 0], ["Au", "4c", 0.25, 0.25, 0], ["Se", "8f", 0.0757, 0.2509, 0.2486], ["Se", "8f", 0.1675, 0.2377, 0.5877], ["O", "4e", 0, 0.0173, 0.25], ["O", "8f", 0.0342, 0.3575, 0.1096], ["O", "8f", 0.0966, 0.0102, 0.499], ["O", "8f", 0.1285, 0.0451, 0.7537], ["O", "8f", 0.1772, 0.4122, 0.4777], ["O", "8f", 0.2337, 0.0501, 0.1243]], "relaxed_in": "r²SCAN", "starting_structure": "a measured one from the Crystallography Open Database"}, "ground_state": {"method": "r²SCAN", "program": "our DFT code", "energy_above_hull_meV_per_atom": 0, "magnetic_order": "none"}, "notes_on_the_results": {"notes": ["Charges from +4 to −2 were calculated, in a supercell of 102 atoms whose images lie 12.0 Å apart. There, at one mean-value k-point, away from Γ, VASP relaxed 23 defect structures with PBEsol, and then, with r²SCAN, the best at each charge that the defect held. A relaxation stops, often at its first step in the second functional, once it is predicted to gain under 4 meV more in the first or 8 meV in the second, and that gain is counted. One that runs out of steps may have up to 50 meV left. The size correction (after Kumagai and Oba) uses a static permittivity of 5.4 to 10.7 by axis. Of three sites it is on the one that is lowest at a charge of −2, by 0.70 and 0.93 eV in PBEsol. Its other charges were started only there, and on another site its levels may differ. Of the six sites that O has, only three were calculated.", "The band edges are HSE06's, by our DFT code, 3.0 eV apart. Aligned by the mean electrostatic potential, HSE06's valence-band top lies 0.64 eV below r²SCAN's, and its conduction-band bottom 0.46 eV above r²SCAN's, whose gap is 1.88 eV with the supercell's settings. These values leave out spin–orbit coupling, which widens the ground state's gap by 0.05 eV. Unless it is said below, a deep level stays put while those edges move, so its depth changes by that edge's shift.", "The defect's levels aren't settled, since at a charge of +4, +2 and −2 a run didn't finish or didn't settle.", "The study goes on without counting those runs of the defect, so none of the numbers below is settled. That leaves no calculated state at a charge of +4, though one there may be stable. It may lie far lower, so any formation energy below may be far too high, and any charge beyond those that were calculated is a guess. As the Fermi level rises through the gap, the defect's charge goes from +3 to +2, then 0, then −1. (+3/+2) lies 0.03 eV above the valence-band top and 2.95 eV below the conduction-band bottom. (+2/0) lies 1.32 eV above the valence-band top and 1.66 eV below the conduction-band bottom. It takes more than one electron at once (negative U), and there the charge +1 lies 1.35 eV higher. (0/−1) lies 2.57 eV above the valence-band top and 0.41 eV below the conduction-band bottom.", "At a charge of −1, with one unpaired electron and 47% of the atoms' spin on one Au, it has 1 O at 1.19 Å and 1 Au at 2.02 Å, where O had 1 Se at 1.72 Å and 1 Au at 1.99 Å (of which 1 Se is now 2.10 Å away), and lies 0.9 Å off the site, and one O atom has moved 1.4 Å off its site. At a charge of 0, it has 1 O at 1.19 Å and 1 Au at 2.02 Å, where O had 1 Se at 1.72 Å and 1 Au at 1.99 Å (of which 1 Se is now 2.13 Å away), and lies 0.8 Å off the site, and one O atom has moved 1.5 Å off its site. At a charge of +2, it has 1 O at 1.20 Å and 1 Au at 1.98 Å, where O had 1 Se at 1.72 Å and 1 Au at 1.99 Å (of which 1 Se is now 2.06 Å away), and lies 1.7 Å off the site, and 3 O atoms have moved 0.7 to 0.9 Å off their sites. At a charge of +3, with one unpaired electron and 72% of the atoms' spin on one Se, four O and one Au, it has 1 O at 1.17 Å and 1 Au at 2.00 Å, where O had 1 Se at 1.72 Å and 1 Au at 1.99 Å (of which 1 Se is now 2.31 Å away), and lies 1.8 Å off the site, and 2 O atoms have moved 0.9 to 1.1 Å towards the defect's site.", "Formation energy, not settled: 5.09 eV with the Fermi level in mid-gap (2.42 eV at the valence-band top and 4.68 eV at the conduction-band bottom), with chemical potentials, counted from the elements at 0 K, of −3.21 eV for C and −0.44 eV for O, in equilibrium with elemental Au, solid SeO₂ from the Materials Project and solid CO₂ from the Materials Project. By these energies the crystal can't form from O₂ at 1000 K and 1 bar (−1.10 eV for O), so the growth that needs the least of that gas is taken, whether or not it is the best.", "At a charge of −1 the defect can capture a hole from the valence-band top, which frees 2.57 eV. Its luminescence isn't settled, since its levels aren't, so these numbers are only for information. The atoms then move, by 3.2 amu^½ Å in mass-weighted distance, and give 0.62 eV to phonons, so the emission peaks at 1.95 eV. Of that relaxation, 0.15 eV is the correction for the cell's size, mostly for the ions' polarisation beyond it. The motion and its forces are only those within the cell. By the forces that set off that motion, the phonons' mean energy is 58 meV, and so the Huang–Rhys factor is 11. That makes the band 0.44 eV wide at half its height in the cold, and 0.49 eV at 300 K. The two states' parabolas cross 1.5 eV up, which is the classical barrier to capture without light. Any error in HSE06's gap passes into these energies.", "At a charge of +4, +2 and −2 at least one starting structure didn't settle, or rearranged the whole cell, and is left out. That near the valence-band top, and at so high a charge, (+3/+2) may not lie in the gap at all, given the error of the correction for the cell's size."]}, "run_times": {"this_property": ["Our DFT code, r²SCAN single point (34 atoms, 24 k-points): 18 s on 4 vCPUs (AMD EPYC).", "Our DFT code, HSE06 single point with band energies (34 atoms, 24 k-points, bands at 3 k-points): 4.2 min on 32 vCPUs (AMD EPYC).", "Our DFT code, r²SCAN single point with band energies (34 atoms, 48 k-points, bands at 4 k-points): 16 s on 16 vCPUs (AMD EPYC).", "Our DFT code, r²SCAN DFPT Γ-point phonons, permittivity and Born charges with their ground state (34 atoms, 40 k-points, further k-points of its own for the field's response): 3.6 min on 16 vCPUs (AMD EPYC).", "pydefect, finite-size charge corrections, 24 runs: 2 to 4 s each on 4 vCPUs (AMD EPYC), summing to 81 s.", "Its runs, timed or not, include those on the perfect crystal, and any on an element, but not those behind its hull of competing phases."]}}